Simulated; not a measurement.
{"material": "amorphous Sc₀.₈La₀.₂O₁.₀₉N₀.₂₇ on GaN", "family": "amorphous insulators on GaN and silicon carbide", "design": {"channel": "GaN", "host": "Sc", "guest": "La", "share": 0.2, "nitrogen": 0.2}, "what": "one periodic stack of amorphous Sc₀.₈La₀.₂O₁.₀₉N₀.₂₇ and GaN(0001), with two interfaces", "formula": "Ga120La9Sc37H18N134O57", "method": "Quenched from the melt with the learned potential PET-MAD, and partly relaxed in r²SCAN with the channel's inner planes held. The barriers use this stack's line-up, HSE06 edges for the channel, and dielectric-dependent PBE0 edges for the vibrating glass. The channel is two mirrored halves, whose backs are capped with hydrogen and face each other across a gap.", "check_against_measurements": {"summary": "Barriers for holes were compared with 18 photoemission values from three groups, mostly of simple oxides on GaN. A change of insulator within one group's values was 0.63 eV off, against 1.03 eV for predicting no change, but among the metal oxides alone it was hardly better than predicting no change. Barriers for electrons failed the same check (1.6 eV off, no better than no change), and oxynitrides, the interface's own dipole and the other properties are unchecked.", "properties": {"barrier for holes": {"bar": "missed, with an error in a change of 0.63 eV, where 0.5 was allowed and predicting no change gives 1.03", "least_change_taken_as_resolved": "0.65 eV"}}, "failed": {"barrier for electrons": "an error in a change of 1.63 eV, against a bar of 0.50 and 1.60 for predicting no change"}}, "known_limit": "Against 12 measured cases on GaN and SiC, ten of this method's conduction edges were within about 0.8 eV, as often high as low. MgO's was about 3 eV too low, and that of an oxide of Al and Ti 1.5 eV too high. So a change in the barrier for electrons between insulators was no better than predicting none.", "caveats": ["By our own rule, a cell is partly crystallised if its cations' strongest Bragg peak is over half a perfect crystal's. Glassy ones have 0.15 to 0.4 of it, and some lie between.", "The hybrid's gaps of these glasses can miss those of real films by about 2 eV either way. Silica's is 9.9 eV against a measured 8.9 (Afanas'ev and Stesmans, 2000), and MgO's barriers on GaN are 2.3 eV for holes and 0.1 for electrons, against a measured 1.2 and 2.8 (Supardan and colleagues, 2019)."], "quench_ps": 13.8, "partly_crystallised": false, "strongest_bragg_peak_of_the_cations": 0.289, "barriers_ev": {"electrons": 1.616, "holes": -0.585}, "r2scan_gap_at_one_k_point_ev": 1.12, "largest_force_left_ev_angstrom": 0.153, "structure_from_learned_potential": {"lattice_angstrom": [[9.567, 5.524, 0.0], [-9.567, 5.524, 0.0], [0.0, 0.0, 47.087]], "sites_fractional": [["Ga", 0.0044, 0.5004, 0.5956], ["Ga", 0.17, 0.8374, 0.6012], ["Ga", 0.0011, 0.999, 0.5951], ["Ga", 0.171, 0.3387, 0.5955], ["Ga", 0.3369, 0.6696, 0.5945], ["Ga", 0.3344, 0.1684, 0.5861], ["Ga", 0.5002, 0.4993, 0.5999], ["Ga", 0.6703, 0.8325, 0.5881], ["Ga", 0.5073, 0.0056, 0.5948], ["Ga", 0.6741, 0.338, 0.5965], ["Ga", 0.8493, 0.6753, 0.6012], ["Ga", 0.8396, 0.1692, 0.5981], ["N", 0.1697, 0.6719, 0.583], ["N", 0.3363, 0.0002, 0.5826], ["N", 0.167, 0.1692, 0.5815], ["N", 0.3387, 0.5026, 0.5821], ["N", 0.505, 0.8381, 0.5813], ["N", 0.505, 0.3359, 0.5825], ["N", 0.6726, 0.6649, 0.5844], ["N", 0.8359, 0.0023, 0.5815], ["N", 0.6735, 0.1713, 0.5825], ["N", 0.8375, 0.5053, 0.5833], ["N", 0.0076, 0.8367, 0.5828], ["N", 0.0029, 0.3334, 0.5819], ["Ga", 0.1662, 0.6675, 0.5414], ["Ga", 0.3324, 0.9964, 0.5401], ["Ga", 0.1642, 0.1671, 0.5394], ["Ga", 0.3343, 0.5001, 0.5409], ["Ga", 0.4992, 0.8335, 0.5394], ["Ga", 0.5036, 0.3366, 0.5401], ["Ga", 0.6681, 0.6638, 0.5412], ["Ga", 0.8351, 0.0024, 0.5398], ["Ga", 0.6685, 0.168, 0.541], ["Ga", 0.8344, 0.5016, 0.5415], ["Ga", 0.0008, 0.8324, 0.5416], ["Ga", 0.0, 0.3337, 0.5408], ["N", 0.0, 0.5, 0.5271], ["N", 0.1667, 0.8333, 0.5271], ["N", 0.0, 0.0, 0.5271], ["N", 0.1667, 0.3333, 0.5271], ["N", 0.3333, 0.6667, 0.5271], ["N", 0.3333, 0.1667, 0.5271], ["N", 0.5, 0.5, 0.5271], ["N", 0.6667, 0.8333, 0.5271], ["N", 0.5, 0.0, 0.5271], ["N", 0.6667, 0.3333, 0.5271], ["N", 0.8333, 0.6667, 0.5271], ["N", 0.8333, 0.1667, 0.5271], ["Ga", 0.0, 0.5, 0.4856], ["Ga", 0.1667, 0.8333, 0.4856], ["Ga", 0.0, 0.0, 0.4856], ["Ga", 0.1667, 0.3333, 0.4856], ["Ga", 0.3333, 0.6667, 0.4856], ["Ga", 0.3333, 0.1667, 0.4856], ["Ga", 0.5, 0.5, 0.4856], ["Ga", 0.6667, 0.8333, 0.4856], ["Ga", 0.5, 0.0, 0.4856], ["Ga", 0.6667, 0.3333, 0.4856], ["Ga", 0.8333, 0.6667, 0.4856], ["Ga", 0.8333, 0.1667, 0.4856], ["N", 0.1667, 0.6667, 0.472], ["N", 0.3333, 1.0, 0.472], ["N", 0.1667, 0.1667, 0.472], ["N", 0.3333, 0.5, 0.472], ["N", 0.5, 0.8333, 0.472], ["N", 0.5, 0.3333, 0.472], ["N", 0.6667, 0.6667, 0.472], ["N", 0.8333, 1.0, 0.472], ["N", 0.6667, 0.1667, 0.472], ["N", 0.8333, 0.5, 0.472], ["N", 0.0, 0.8333, 0.472], ["N", 1.0, 0.3333, 0.472], ["Ga", 0.1667, 0.6667, 0.4304], ["Ga", 0.3333, 1.0, 0.4304], ["Ga", 0.1667, 0.1667, 0.4304], ["Ga", 0.3333, 0.5, 0.4304], ["Ga", 0.5, 0.8333, 0.4304], ["Ga", 0.5, 0.3333, 0.4304], ["Ga", 0.6667, 0.6667, 0.4304], ["Ga", 0.8333, 1.0, 0.4304], ["Ga", 0.6667, 0.1667, 0.4304], ["Ga", 0.8333, 0.5, 0.4304], ["Ga", 0.0, 0.8333, 0.4304], ["Ga", 1.0, 0.3333, 0.4304], ["N", 0.0, 0.5, 0.4168], ["N", 0.1667, 0.8333, 0.4168], ["N", 0.0, 0.0, 0.4168], ["N", 0.1667, 0.3333, 0.4168], ["N", 0.3333, 0.6667, 0.4168], ["N", 0.3333, 0.1667, 0.4168], ["N", 0.5, 0.5, 0.4168], ["N", 0.6667, 0.8333, 0.4168], ["N", 0.5, 0.0, 0.4168], ["N", 0.6667, 0.3333, 0.4168], ["N", 0.8333, 0.6667, 0.4168], ["N", 0.8333, 0.1667, 0.4168], ["Ga", 0.0, 0.5, 0.3752], ["Ga", 0.1667, 0.8333, 0.3752], ["Ga", 0.0, 0.0, 0.3752], ["Ga", 0.1667, 0.3333, 0.3752], ["Ga", 0.3333, 0.6667, 0.3752], ["Ga", 0.3333, 0.1667, 0.3752], ["Ga", 0.5, 0.5, 0.3752], ["Ga", 0.6667, 0.8333, 0.3752], ["Ga", 0.5, 0.0, 0.3752], ["Ga", 0.6667, 0.3333, 0.3752], ["Ga", 0.8333, 0.6667, 0.3752], ["Ga", 0.8333, 0.1667, 0.3752], ["N", 0.1667, 0.6667, 0.3616], ["N", 0.3333, 1.0, 0.3616], ["N", 0.1667, 0.1667, 0.3616], ["N", 0.3333, 0.5, 0.3616], ["N", 0.5, 0.8333, 0.3616], ["N", 0.5, 0.3333, 0.3616], ["N", 0.6667, 0.6667, 0.3616], ["N", 0.8333, 1.0, 0.3616], ["N", 0.6667, 0.1667, 0.3616], ["N", 0.8333, 0.5, 0.3616], ["N", 0.0, 0.8333, 0.3616], ["N", 1.0, 0.3333, 0.3616], ["H", 0.3333, 1.0, 0.34], ["H", 0.1667, 0.1667, 0.34], ["H", 0.3333, 0.5, 0.34], ["H", 0.5, 0.8333, 0.34], ["H", 0.6667, 0.6667, 0.34], ["H", 0.6667, 0.1667, 0.34], ["H", 0.8333, 0.5, 0.34], ["H", 0.0, 0.8333, 0.34], ["H", 1.0, 0.3333, 0.34], ["Ga", 0.9997, 0.5015, 0.0002], ["Ga", 0.1604, 0.8332, 0.9993], ["Ga", 0.9999, 0.0035, 0.9991], ["Ga", 0.1653, 0.3345, 0.998], ["Ga", 0.3289, 0.6655, 0.0004], ["Ga", 0.3286, 0.1693, 1.0], ["Ga", 0.4974, 0.5013, 0.0015], ["Ga", 0.6667, 0.8363, 0.001], ["Ga", 0.4964, 0.9993, 0.008], ["Ga", 0.6662, 0.3347, 0.0002], ["Ga", 0.8323, 0.6694, 0.0008], ["Ga", 0.8333, 0.1699, 0.9988], ["N", 0.1641, 0.6691, 0.0139], ["N", 0.3292, 0.0007, 0.0132], ["N", 0.1638, 0.1683, 0.0139], ["N", 0.3305, 0.5004, 0.0142], ["N", 0.4972, 0.8326, 0.0141], ["N", 0.4994, 0.3334, 0.0137], ["N", 0.6652, 0.6684, 0.0142], ["N", 0.8335, 0.0047, 0.0133], ["N", 0.6654, 0.1672, 0.0135], ["N", 0.8319, 0.5009, 0.0135], ["N", 0.9975, 0.8367, 0.0137], ["N", 0.9977, 0.3342, 0.0133], ["Ga", 0.1662, 0.6668, 0.0551], ["Ga", 0.3304, 1.0, 0.0558], ["Ga", 0.1657, 0.1672, 0.0549], ["Ga", 0.3323, 0.4992, 0.0552], ["Ga", 0.4996, 0.831, 0.0562], ["Ga", 0.4999, 0.3334, 0.0552], ["Ga", 0.6667, 0.6666, 0.0555], ["Ga", 0.8344, 0.0012, 0.0549], ["Ga", 0.6691, 0.1688, 0.056], ["Ga", 0.8338, 0.5005, 0.0552], ["Ga", 0.9996, 0.8342, 0.0551], ["Ga", 0.0005, 0.3336, 0.0547], ["N", 0.0, 0.5, 0.0687], ["N", 0.1667, 0.8333, 0.0687], ["N", 0.0, 0.0, 0.0687], ["N", 0.1667, 0.3333, 0.0687], ["N", 0.3333, 0.6667, 0.0687], ["N", 0.3333, 0.1667, 0.0687], ["N", 0.5, 0.5, 0.0687], ["N", 0.6667, 0.8333, 0.0687], ["N", 0.5, 0.0, 0.0687], ["N", 0.6667, 0.3333, 0.0687], ["N", 0.8333, 0.6667, 0.0687], ["N", 0.8333, 0.1667, 0.0687], ["Ga", 0.0, 0.5, 0.1103], ["Ga", 0.1667, 0.8333, 0.1103], ["Ga", 0.0, 0.0, 0.1103], ["Ga", 0.1667, 0.3333, 0.1103], ["Ga", 0.3333, 0.6667, 0.1103], ["Ga", 0.3333, 0.1667, 0.1103], ["Ga", 0.5, 0.5, 0.1103], ["Ga", 0.6667, 0.8333, 0.1103], ["Ga", 0.5, 0.0, 0.1103], ["Ga", 0.6667, 0.3333, 0.1103], ["Ga", 0.8333, 0.6667, 0.1103], ["Ga", 0.8333, 0.1667, 0.1103], ["N", 0.1667, 0.6667, 0.1239], ["N", 0.3333, 1.0, 0.1239], ["N", 0.1667, 0.1667, 0.1239], ["N", 0.3333, 0.5, 0.1239], ["N", 0.5, 0.8333, 0.1239], ["N", 0.5, 0.3333, 0.1239], ["N", 0.6667, 0.6667, 0.1239], ["N", 0.8333, 1.0, 0.1239], ["N", 0.6667, 0.1667, 0.1239], ["N", 0.8333, 0.5, 0.1239], ["N", 0.0, 0.8333, 0.1239], ["N", 1.0, 0.3333, 0.1239], ["Ga", 0.1667, 0.6667, 0.1655], ["Ga", 0.3333, 1.0, 0.1655], ["Ga", 0.1667, 0.1667, 0.1655], ["Ga", 0.3333, 0.5, 0.1655], ["Ga", 0.5, 0.8333, 0.1655], ["Ga", 0.5, 0.3333, 0.1655], ["Ga", 0.6667, 0.6667, 0.1655], ["Ga", 0.8333, 1.0, 0.1655], ["Ga", 0.6667, 0.1667, 0.1655], ["Ga", 0.8333, 0.5, 0.1655], ["Ga", 0.0, 0.8333, 0.1655], ["Ga", 1.0, 0.3333, 0.1655], ["N", 0.0, 0.5, 0.1791], ["N", 0.1667, 0.8333, 0.1791], ["N", 0.0, 0.0, 0.1791], ["N", 0.1667, 0.3333, 0.1791], ["N", 0.3333, 0.6667, 0.1791], ["N", 0.3333, 0.1667, 0.1791], ["N", 0.5, 0.5, 0.1791], ["N", 0.6667, 0.8333, 0.1791], ["N", 0.5, 0.0, 0.1791], ["N", 0.6667, 0.3333, 0.1791], ["N", 0.8333, 0.6667, 0.1791], ["N", 0.8333, 0.1667, 0.1791], ["Ga", 0.0, 0.5, 0.2206], ["Ga", 0.1667, 0.8333, 0.2206], ["Ga", 0.0, 0.0, 0.2206], ["Ga", 0.1667, 0.3333, 0.2206], ["Ga", 0.3333, 0.6667, 0.2206], ["Ga", 0.3333, 0.1667, 0.2206], ["Ga", 0.5, 0.5, 0.2206], ["Ga", 0.6667, 0.8333, 0.2206], ["Ga", 0.5, 0.0, 0.2206], ["Ga", 0.6667, 0.3333, 0.2206], ["Ga", 0.8333, 0.6667, 0.2206], ["Ga", 0.8333, 0.1667, 0.2206], ["N", 0.1667, 0.6667, 0.2342], ["N", 0.3333, 1.0, 0.2342], ["N", 0.1667, 0.1667, 0.2342], ["N", 0.3333, 0.5, 0.2342], ["N", 0.5, 0.8333, 0.2342], ["N", 0.5, 0.3333, 0.2342], ["N", 0.6667, 0.6667, 0.2342], ["N", 0.8333, 1.0, 0.2342], ["N", 0.6667, 0.1667, 0.2342], ["N", 0.8333, 0.5, 0.2342], ["N", 0.0, 0.8333, 0.2342], ["N", 1.0, 0.3333, 0.2342], ["H", 0.3333, 1.0, 0.2559], ["H", 0.1667, 0.1667, 0.2559], ["H", 0.3333, 0.5, 0.2559], ["H", 0.5, 0.8333, 0.2559], ["H", 0.6667, 0.6667, 0.2559], ["H", 0.6667, 0.1667, 0.2559], ["H", 0.8333, 0.5, 0.2559], ["H", 0.0, 0.8333, 0.2559], ["H", 1.0, 0.3333, 0.2559], ["Sc", 0.2018, 0.8423, 0.8365], ["O", 0.9038, 0.9688, 0.8], ["O", 0.843, 0.3529, 0.9116], ["N", 0.188, 0.8547, 0.6416], ["La", 0.8306, 0.2954, 0.7282], ["Sc", 0.5301, 0.9818, 0.7165], ["O", 0.4965, 0.6425, 0.9094], ["O", 0.1421, 0.825, 0.9607], ["Sc", 0.55, 0.4173, 0.7297], ["N", 0.1315, 0.0971, 0.6858], ["N", 0.8103, 0.8351, 0.9145], ["O", 0.7011, 0.0306, 0.9068], ["O", 0.6706, 0.3327, 0.6368], ["O", 0.1738, 0.3375, 0.6349], ["La", 0.0972, 0.5407, 0.7893], ["O", 0.2853, 0.1792, 0.8065], ["O", 0.3624, 0.6886, 0.6327], ["O", 0.4937, 0.3082, 0.6952], ["N", 0.4891, 0.4755, 0.639], ["Sc", 0.0128, 0.3477, 0.9351], ["O", 0.9965, 0.5043, 0.9604], ["O", 0.939, 0.738, 0.7708], ["O", 0.6853, 0.1741, 0.686], ["O", 0.0289, 0.8463, 0.828], ["Sc", 0.9936, 0.841, 0.9313], ["O", 0.593, 0.3465, 0.8056], ["N", 0.0809, 0.0936, 0.7531], ["La", 0.6851, 0.5436, 0.6646], ["N", 0.5526, 0.8508, 0.6828], ["La", 0.8866, 0.675, 0.7254], ["Sc", 0.3263, 0.0099, 0.9007], ["O", 0.6744, 0.843, 0.9624], ["O", 0.8713, 0.4912, 0.6871], ["N", 0.8867, 0.4901, 0.8166], ["Sc", 0.3544, 0.8348, 0.6591], ["O", 0.8656, 0.8633, 0.6971], ["Sc", 0.5227, 0.4946, 0.8866], ["Sc", 0.833, 0.5097, 0.9376], ["O", 0.3296, 0.0279, 0.8586], ["O", 0.4993, 0.5045, 0.9621], ["O", 0.974, 0.2444, 0.6956], ["O", 0.3085, 0.8248, 0.9093], ["O", 0.8282, 0.668, 0.9611], ["Sc", 0.0298, 0.1804, 0.6569], ["Sc", 0.3064, 0.6872, 0.8828], ["La", 0.4373, 0.1744, 0.6563], ["O", 0.3557, 0.3485, 0.9147], ["N", 0.4743, 0.7822, 0.8559], ["La", 0.2636, 0.0662, 0.7215], ["O", 0.9858, 0.6601, 0.914], ["O", 0.3866, 0.2966, 0.7538], ["O", 0.2518, 0.4501, 0.7941], ["N", 0.7531, 0.0032, 0.733], ["O", 0.6603, 0.6651, 0.8615], ["O", 0.6573, 0.4919, 0.9155], ["Sc", 0.8504, 0.1354, 0.8764], ["Sc", 0.4936, 0.3239, 0.9402], ["Sc", 0.198, 0.7009, 0.7199], ["Sc", 0.8363, 0.8312, 0.8308], ["Sc", 0.0313, 0.9043, 0.6637], ["N", 0.8455, 0.1643, 0.6379], ["Sc", 0.7913, 0.0285, 0.7759], ["O", 0.7764, 0.9585, 0.8539], ["O", 0.9977, 0.4842, 0.635], ["Sc", 0.7724, 0.5511, 0.7914], ["O", 0.7247, 0.4574, 0.7505], ["O", 0.5069, 0.0087, 0.6345], ["Sc", 0.4553, 0.1837, 0.7784], ["O", 0.9984, 0.011, 0.6336], ["N", 0.1634, 0.3382, 0.9585], ["Sc", 0.8335, 0.3298, 0.6577], ["Sc", 0.4104, 0.9044, 0.7774], ["O", 0.8459, 0.2358, 0.779], ["Sc", 0.1701, 0.1779, 0.934], ["La", 0.4784, 0.6038, 0.8219], ["Sc", 0.5903, 0.9778, 0.8358], ["O", 0.096, 0.8008, 0.7029], ["O", 0.4336, 0.3954, 0.8511], ["Sc", 0.6821, 0.1829, 0.9283], ["O", 0.2696, 0.9854, 0.7707], ["N", 0.3817, 0.8124, 0.7398], ["Sc", 0.2218, 0.2682, 0.7775], ["O", 0.6689, 0.3291, 0.9605], ["O", 0.3246, 0.1807, 0.9614], ["Sc", 0.6666, 0.0256, 0.6588], ["O", 0.1432, 0.6642, 0.859], ["O", 0.3178, 0.6623, 0.9617], ["N", 0.8859, 0.6941, 0.6412], ["O", 0.6955, 0.6696, 0.8056], ["Sc", 0.4228, 0.2204, 0.8362], ["O", 0.3905, 0.9976, 0.6889], ["O", 0.155, 0.0077, 0.9122], ["Sc", 0.0379, 0.6457, 0.6592], ["Sc", 0.9693, 0.0729, 0.716], ["Sc", 0.1696, 0.6855, 0.9388], ["Sc", 0.7419, 0.2766, 0.8111], ["Sc", 0.6715, 0.8159, 0.71], ["O", 0.5027, 0.1686, 0.9162], ["Sc", 0.6487, 0.8132, 0.8842], ["O", 0.0009, 0.0081, 0.9593], ["O", 0.6021, 0.9132, 0.797], ["O", 0.6253, 0.6078, 0.7139], ["Sc", 0.064, 0.9397, 0.784], ["Sc", 0.3326, 0.5091, 0.9387], ["O", 0.5048, 0.0838, 0.8116], ["La", 0.3285, 0.5179, 0.6628], ["O", 0.181, 0.5248, 0.9128], ["O", 0.0404, 0.5425, 0.7423], ["N", 0.7631, 0.2159, 0.8508], ["O", 0.993, 0.1812, 0.9115], ["La", 0.9102, 0.5036, 0.8663], ["O", 0.5407, 0.1221, 0.7482], ["O", 0.8219, 0.1737, 0.959], ["Sc", 0.8291, 0.0002, 0.9371], ["O", 0.2604, 0.7661, 0.8041], ["O", 0.2155, 0.649, 0.6806], ["Sc", 0.668, 0.6816, 0.94]]}, "structure_after_r2scan": {"lattice_angstrom": [[9.567, 5.524, 0.0], [-9.567, 5.524, 0.0], [0.0, 0.0, 47.087]], "sites_fractional": [["Ga", 0.0027, 0.4997, 0.5959], ["Ga", 0.1694, 0.837, 0.6014], ["Ga", 0.0005, 0.9985, 0.5955], ["Ga", 0.17, 0.3388, 0.5961], ["Ga", 0.3345, 0.6676, 0.5945], ["Ga", 0.334, 0.1688, 0.5866], ["Ga", 0.5003, 0.5015, 0.5992], ["Ga", 0.6693, 0.8322, 0.5886], ["Ga", 0.5073, 0.0045, 0.5951], ["Ga", 0.673, 0.3375, 0.5966], ["Ga", 0.8491, 0.6747, 0.6012], ["Ga", 0.8385, 0.1687, 0.5981], ["N", 0.168, 0.6708, 0.5829], ["N", 0.337, 0.001, 0.5827], ["N", 0.1667, 0.1695, 0.5817], ["N", 0.3368, 0.5017, 0.5818], ["N", 0.5035, 0.8367, 0.5812], ["N", 0.5044, 0.336, 0.5823], ["N", 0.6733, 0.666, 0.5836], ["N", 0.8355, 0.0016, 0.5816], ["N", 0.6724, 0.1708, 0.5824], ["N", 0.8366, 0.5042, 0.583], ["N", 0.0076, 0.8371, 0.5827], ["N", 0.0027, 0.3336, 0.582], ["Ga", 0.1658, 0.6673, 0.5417], ["Ga", 0.3325, 0.9965, 0.5406], ["Ga", 0.1642, 0.1673, 0.5399], ["Ga", 0.3338, 0.4999, 0.541], ["Ga", 0.4992, 0.8335, 0.5398], ["Ga", 0.5036, 0.3364, 0.5404], ["Ga", 0.6684, 0.6644, 0.5414], ["Ga", 0.835, 0.0023, 0.5402], ["Ga", 0.6684, 0.1681, 0.5413], ["Ga", 0.8344, 0.5016, 0.5418], ["Ga", 0.0008, 0.8324, 0.5419], ["Ga", 0.0002, 0.3338, 0.5411], ["N", 0.0, 0.5, 0.5271], ["N", 0.1667, 0.8333, 0.5271], ["N", 0.0, 0.0, 0.5271], ["N", 0.1667, 0.3333, 0.5271], ["N", 0.3333, 0.6667, 0.5271], ["N", 0.3333, 0.1667, 0.5271], ["N", 0.5, 0.5, 0.5271], ["N", 0.6667, 0.8333, 0.5271], ["N", 0.5, 0.0, 0.5271], ["N", 0.6667, 0.3333, 0.5271], ["N", 0.8333, 0.6667, 0.5271], ["N", 0.8333, 0.1667, 0.5271], ["Ga", 0.0, 0.5, 0.4856], ["Ga", 0.1667, 0.8333, 0.4856], ["Ga", 0.0, 0.0, 0.4856], ["Ga", 0.1667, 0.3333, 0.4856], ["Ga", 0.3333, 0.6667, 0.4856], ["Ga", 0.3333, 0.1667, 0.4856], ["Ga", 0.5, 0.5, 0.4856], ["Ga", 0.6667, 0.8333, 0.4856], ["Ga", 0.5, 0.0, 0.4856], ["Ga", 0.6667, 0.3333, 0.4856], ["Ga", 0.8333, 0.6667, 0.4856], ["Ga", 0.8333, 0.1667, 0.4856], ["N", 0.1667, 0.6667, 0.472], ["N", 0.3333, 1.0, 0.472], ["N", 0.1667, 0.1667, 0.472], ["N", 0.3333, 0.5, 0.472], ["N", 0.5, 0.8333, 0.472], ["N", 0.5, 0.3333, 0.472], ["N", 0.6667, 0.6667, 0.472], ["N", 0.8333, 1.0, 0.472], ["N", 0.6667, 0.1667, 0.472], ["N", 0.8333, 0.5, 0.472], ["N", 0.0, 0.8333, 0.472], ["N", 1.0, 0.3333, 0.472], ["Ga", 0.1667, 0.6667, 0.4304], ["Ga", 0.3333, 1.0, 0.4304], ["Ga", 0.1667, 0.1667, 0.4304], ["Ga", 0.3333, 0.5, 0.4304], ["Ga", 0.5, 0.8333, 0.4304], ["Ga", 0.5, 0.3333, 0.4304], ["Ga", 0.6667, 0.6667, 0.4304], ["Ga", 0.8333, 1.0, 0.4304], ["Ga", 0.6667, 0.1667, 0.4304], ["Ga", 0.8333, 0.5, 0.4304], ["Ga", 0.0, 0.8333, 0.4304], ["Ga", 1.0, 0.3333, 0.4304], ["N", 0.0, 0.5, 0.4168], ["N", 0.1667, 0.8333, 0.4168], ["N", 0.0, 0.0, 0.4168], ["N", 0.1667, 0.3333, 0.4168], ["N", 0.3333, 0.6667, 0.4168], ["N", 0.3333, 0.1667, 0.4168], ["N", 0.5, 0.5, 0.4168], ["N", 0.6667, 0.8333, 0.4168], ["N", 0.5, 0.0, 0.4168], ["N", 0.6667, 0.3333, 0.4168], ["N", 0.8333, 0.6667, 0.4168], ["N", 0.8333, 0.1667, 0.4168], ["Ga", 0.0, 0.5, 0.3752], ["Ga", 0.1667, 0.8333, 0.3752], ["Ga", 0.0, 0.0, 0.3752], ["Ga", 0.1667, 0.3333, 0.3752], ["Ga", 0.3333, 0.6667, 0.3752], ["Ga", 0.3333, 0.1667, 0.3752], ["Ga", 0.5, 0.5, 0.3752], ["Ga", 0.6667, 0.8333, 0.3752], ["Ga", 0.5, 0.0, 0.3752], ["Ga", 0.6667, 0.3333, 0.3752], ["Ga", 0.8333, 0.6667, 0.3752], ["Ga", 0.8333, 0.1667, 0.3752], ["N", 0.1667, 0.6667, 0.3616], ["N", 0.3333, 1.0, 0.3616], ["N", 0.1667, 0.1667, 0.3616], ["N", 0.3333, 0.5, 0.3616], ["N", 0.5, 0.8333, 0.3616], ["N", 0.5, 0.3333, 0.3616], ["N", 0.6667, 0.6667, 0.3616], ["N", 0.8333, 1.0, 0.3616], ["N", 0.6667, 0.1667, 0.3616], ["N", 0.8333, 0.5, 0.3616], ["N", 0.0, 0.8333, 0.3616], ["N", 1.0, 0.3333, 0.3616], ["H", 0.3333, 1.0, 0.34], ["H", 0.1667, 0.1667, 0.34], ["H", 0.3333, 0.5, 0.34], ["H", 0.5, 0.8333, 0.34], ["H", 0.6667, 0.6667, 0.34], ["H", 0.6667, 0.1667, 0.34], ["H", 0.8333, 0.5, 0.34], ["H", 0.0, 0.8333, 0.34], ["H", 1.0, 0.3333, 0.34], ["Ga", 0.9983, 0.4991, 0.9998], ["Ga", 0.1593, 0.8307, 0.999], ["Ga", 0.9988, 0.0011, 0.9987], ["Ga", 0.1635, 0.3318, 0.9977], ["Ga", 0.3277, 0.6633, 0.9999], ["Ga", 0.3271, 0.1669, 0.9997], ["Ga", 0.496, 0.4992, 0.0011], ["Ga", 0.6657, 0.8339, 0.0006], ["Ga", 0.4958, 0.9978, 0.0076], ["Ga", 0.6646, 0.3325, 1.0], ["Ga", 0.831, 0.667, 0.0003], ["Ga", 0.832, 0.1673, 0.9986], ["N", 0.1631, 0.6669, 0.0137], ["N", 0.3282, 0.9987, 0.0132], ["N", 0.1625, 0.1658, 0.0138], ["N", 0.3295, 0.4986, 0.014], ["N", 0.4965, 0.8309, 0.0139], ["N", 0.498, 0.3314, 0.0136], ["N", 0.6643, 0.6664, 0.0141], ["N", 0.8326, 0.0024, 0.0132], ["N", 0.6647, 0.1657, 0.0136], ["N", 0.8309, 0.4991, 0.0134], ["N", 0.9963, 0.8344, 0.0136], ["N", 0.9963, 0.3322, 0.0132], ["Ga", 0.1659, 0.6665, 0.0548], ["Ga", 0.3302, 0.9999, 0.0555], ["Ga", 0.1654, 0.167, 0.0547], ["Ga", 0.3321, 0.499, 0.0549], ["Ga", 0.4995, 0.8307, 0.0559], ["Ga", 0.4997, 0.3333, 0.0549], ["Ga", 0.6667, 0.6664, 0.0552], ["Ga", 0.8344, 0.001, 0.0546], ["Ga", 0.669, 0.1687, 0.0557], ["Ga", 0.8337, 0.5005, 0.0548], ["Ga", 0.9993, 0.834, 0.0548], ["Ga", 0.0004, 0.3334, 0.0545], ["N", 0.0, 0.5, 0.0687], ["N", 0.1667, 0.8333, 0.0687], ["N", 0.0, 0.0, 0.0687], ["N", 0.1667, 0.3333, 0.0687], ["N", 0.3333, 0.6667, 0.0687], ["N", 0.3333, 0.1667, 0.0687], ["N", 0.5, 0.5, 0.0687], ["N", 0.6667, 0.8333, 0.0687], ["N", 0.5, 0.0, 0.0687], ["N", 0.6667, 0.3333, 0.0687], ["N", 0.8333, 0.6667, 0.0687], ["N", 0.8333, 0.1667, 0.0687], ["Ga", 0.0, 0.5, 0.1103], ["Ga", 0.1667, 0.8333, 0.1103], ["Ga", 0.0, 0.0, 0.1103], ["Ga", 0.1667, 0.3333, 0.1103], ["Ga", 0.3333, 0.6667, 0.1103], ["Ga", 0.3333, 0.1667, 0.1103], ["Ga", 0.5, 0.5, 0.1103], ["Ga", 0.6667, 0.8333, 0.1103], ["Ga", 0.5, 0.0, 0.1103], ["Ga", 0.6667, 0.3333, 0.1103], ["Ga", 0.8333, 0.6667, 0.1103], ["Ga", 0.8333, 0.1667, 0.1103], ["N", 0.1667, 0.6667, 0.1239], ["N", 0.3333, 1.0, 0.1239], ["N", 0.1667, 0.1667, 0.1239], ["N", 0.3333, 0.5, 0.1239], ["N", 0.5, 0.8333, 0.1239], ["N", 0.5, 0.3333, 0.1239], ["N", 0.6667, 0.6667, 0.1239], ["N", 0.8333, 1.0, 0.1239], ["N", 0.6667, 0.1667, 0.1239], ["N", 0.8333, 0.5, 0.1239], ["N", 0.0, 0.8333, 0.1239], ["N", 1.0, 0.3333, 0.1239], ["Ga", 0.1667, 0.6667, 0.1655], ["Ga", 0.3333, 1.0, 0.1655], ["Ga", 0.1667, 0.1667, 0.1655], ["Ga", 0.3333, 0.5, 0.1655], ["Ga", 0.5, 0.8333, 0.1655], ["Ga", 0.5, 0.3333, 0.1655], ["Ga", 0.6667, 0.6667, 0.1655], ["Ga", 0.8333, 1.0, 0.1655], ["Ga", 0.6667, 0.1667, 0.1655], ["Ga", 0.8333, 0.5, 0.1655], ["Ga", 0.0, 0.8333, 0.1655], ["Ga", 1.0, 0.3333, 0.1655], ["N", 0.0, 0.5, 0.1791], ["N", 0.1667, 0.8333, 0.1791], ["N", 0.0, 0.0, 0.1791], ["N", 0.1667, 0.3333, 0.1791], ["N", 0.3333, 0.6667, 0.1791], ["N", 0.3333, 0.1667, 0.1791], ["N", 0.5, 0.5, 0.1791], ["N", 0.6667, 0.8333, 0.1791], ["N", 0.5, 0.0, 0.1791], ["N", 0.6667, 0.3333, 0.1791], ["N", 0.8333, 0.6667, 0.1791], ["N", 0.8333, 0.1667, 0.1791], ["Ga", 0.0, 0.5, 0.2206], ["Ga", 0.1667, 0.8333, 0.2206], ["Ga", 0.0, 0.0, 0.2206], ["Ga", 0.1667, 0.3333, 0.2206], ["Ga", 0.3333, 0.6667, 0.2206], ["Ga", 0.3333, 0.1667, 0.2206], ["Ga", 0.5, 0.5, 0.2206], ["Ga", 0.6667, 0.8333, 0.2206], ["Ga", 0.5, 0.0, 0.2206], ["Ga", 0.6667, 0.3333, 0.2206], ["Ga", 0.8333, 0.6667, 0.2206], ["Ga", 0.8333, 0.1667, 0.2206], ["N", 0.1667, 0.6667, 0.2342], ["N", 0.3333, 1.0, 0.2342], ["N", 0.1667, 0.1667, 0.2342], ["N", 0.3333, 0.5, 0.2342], ["N", 0.5, 0.8333, 0.2342], ["N", 0.5, 0.3333, 0.2342], ["N", 0.6667, 0.6667, 0.2342], ["N", 0.8333, 1.0, 0.2342], ["N", 0.6667, 0.1667, 0.2342], ["N", 0.8333, 0.5, 0.2342], ["N", 0.0, 0.8333, 0.2342], ["N", 1.0, 0.3333, 0.2342], ["H", 0.3333, 1.0, 0.2559], ["H", 0.1667, 0.1667, 0.2559], ["H", 0.3333, 0.5, 0.2559], ["H", 0.5, 0.8333, 0.2559], ["H", 0.6667, 0.6667, 0.2559], ["H", 0.6667, 0.1667, 0.2559], ["H", 0.8333, 0.5, 0.2559], ["H", 0.0, 0.8333, 0.2559], ["H", 1.0, 0.3333, 0.2559], ["Sc", 0.1931, 0.8309, 0.8372], ["O", 0.8971, 0.96, 0.7993], ["O", 0.8374, 0.3438, 0.9119], ["N", 0.189, 0.8542, 0.6413], ["La", 0.8243, 0.2929, 0.7291], ["Sc", 0.5285, 0.9787, 0.7174], ["O", 0.4907, 0.6347, 0.9092], ["O", 0.14, 0.8197, 0.9606], ["Sc", 0.5466, 0.4112, 0.73], ["N", 0.1231, 0.0929, 0.6859], ["N", 0.8062, 0.8277, 0.9141], ["O", 0.6963, 0.0227, 0.9067], ["O", 0.6701, 0.3319, 0.6364], ["O", 0.175, 0.3394, 0.6352], ["La", 0.0915, 0.534, 0.7896], ["O", 0.2783, 0.1686, 0.8061], ["O", 0.3567, 0.6839, 0.6325], ["O", 0.4862, 0.306, 0.6948], ["N", 0.4947, 0.4888, 0.638], ["Sc", 0.0088, 0.3413, 0.9346], ["O", 0.9923, 0.4979, 0.9603], ["O", 0.9369, 0.7307, 0.7713], ["O", 0.6769, 0.17, 0.6852], ["O", 0.0239, 0.8417, 0.8281], ["Sc", 0.9897, 0.8342, 0.9312], ["O", 0.5871, 0.34, 0.8047], ["N", 0.0783, 0.0868, 0.7523], ["La", 0.6836, 0.5434, 0.6647], ["N", 0.5481, 0.8421, 0.682], ["La", 0.8838, 0.6737, 0.726], ["Sc", 0.3221, 0.0018, 0.9005], ["O", 0.6711, 0.8367, 0.9622], ["O", 0.8675, 0.4889, 0.6867], ["N", 0.8794, 0.4816, 0.8163], ["Sc", 0.3531, 0.8294, 0.6596], ["O", 0.8588, 0.857, 0.6965], ["Sc", 0.5183, 0.4872, 0.8865], ["Sc", 0.8285, 0.5024, 0.9372], ["O", 0.3261, 0.017, 0.8584], ["O", 0.4956, 0.4987, 0.962], ["O", 0.9618, 0.2366, 0.6947], ["O", 0.301, 0.8158, 0.9087], ["O", 0.8242, 0.6617, 0.9609], ["Sc", 0.0296, 0.1803, 0.6573], ["Sc", 0.3005, 0.6768, 0.8828], ["La", 0.4417, 0.1651, 0.6576], ["O", 0.3509, 0.3418, 0.9147], ["N", 0.4671, 0.7744, 0.8557], ["La", 0.2594, 0.0656, 0.7214], ["O", 0.9823, 0.6539, 0.9144], ["O", 0.3825, 0.2935, 0.7539], ["O", 0.2464, 0.4428, 0.7942], ["N", 0.745, 0.9973, 0.7326], ["O", 0.6526, 0.6581, 0.8614], ["O", 0.6533, 0.4854, 0.9154], ["Sc", 0.8454, 0.1268, 0.8764], ["Sc", 0.4891, 0.3158, 0.9399], ["Sc", 0.1953, 0.6993, 0.7199], ["Sc", 0.8299, 0.8249, 0.8304], ["Sc", 0.0281, 0.9021, 0.6643], ["N", 0.8435, 0.1618, 0.6375], ["Sc", 0.7827, 0.0203, 0.7758], ["O", 0.7667, 0.9511, 0.8533], ["O", 0.9935, 0.4829, 0.6348], ["Sc", 0.7663, 0.5431, 0.7913], ["O", 0.7234, 0.4529, 0.7498], ["O", 0.509, 0.0021, 0.6345], ["Sc", 0.4508, 0.177, 0.7779], ["O", 0.9993, 0.0111, 0.6336], ["N", 0.1589, 0.331, 0.9583], ["Sc", 0.8326, 0.3278, 0.6584], ["Sc", 0.4033, 0.8963, 0.7782], ["O", 0.8371, 0.2271, 0.7785], ["Sc", 0.1657, 0.1711, 0.9333], ["La", 0.4727, 0.5919, 0.822], ["Sc", 0.5846, 0.969, 0.8358], ["O", 0.0901, 0.7947, 0.7011], ["O", 0.4324, 0.3835, 0.8514], ["Sc", 0.6772, 0.1743, 0.9284], ["O", 0.2676, 0.9809, 0.7695], ["N", 0.3796, 0.8083, 0.74], ["Sc", 0.2168, 0.2604, 0.7777], ["O", 0.6643, 0.3231, 0.9605], ["O", 0.3208, 0.1737, 0.9612], ["Sc", 0.6683, 0.0223, 0.6597], ["O", 0.1366, 0.6499, 0.8585], ["O", 0.3149, 0.6573, 0.9614], ["N", 0.8842, 0.6909, 0.6407], ["O", 0.6898, 0.6625, 0.805], ["Sc", 0.4168, 0.2076, 0.8357], ["O", 0.3861, 0.9883, 0.6893], ["O", 0.1504, 0.0001, 0.9118], ["Sc", 0.035, 0.6438, 0.6599], ["Sc", 0.9613, 0.0668, 0.716], ["Sc", 0.1648, 0.679, 0.9385], ["Sc", 0.7353, 0.2683, 0.811], ["Sc", 0.6648, 0.8084, 0.7102], ["O", 0.4983, 0.1603, 0.9164], ["Sc", 0.641, 0.8058, 0.884], ["O", 0.9971, 0.0018, 0.9591], ["O", 0.5948, 0.9061, 0.7969], ["O", 0.6203, 0.6013, 0.7141], ["Sc", 0.0611, 0.9339, 0.7844], ["Sc", 0.329, 0.5029, 0.9386], ["O", 0.5016, 0.0792, 0.8112], ["La", 0.3345, 0.5215, 0.6639], ["O", 0.1758, 0.5157, 0.913], ["O", 0.0389, 0.5392, 0.7419], ["N", 0.7635, 0.2125, 0.8506], ["O", 0.9899, 0.1742, 0.9113], ["La", 0.9022, 0.4905, 0.8657], ["O", 0.5414, 0.1261, 0.7467], ["O", 0.8172, 0.1662, 0.9591], ["Sc", 0.8251, 0.9933, 0.9369], ["O", 0.2501, 0.7612, 0.8038], ["O", 0.2129, 0.6451, 0.6807], ["Sc", 0.6637, 0.6747, 0.9397]]}, "definitions": "The barrier for holes is the channel's valence edge less the insulator's, and that for electrons is the insulator's conduction edge less the channel's. By our own rule, the glass's valence edge passes over one filled level for every 20 anions, which in oxides usually puts it 0.2 to 0.7 eV under the highest, and with nitrogen can put it further. Its conduction edge passes over up to as many empty levels that are spread over fewer than ten atoms.", "run_times": ["r²SCAN and HSE06 on the channel's crystal (4 atoms): 11 s on 16 vCPUs (Intel Xeon).", "melt, quench and vibrations of the glass with PET-MAD, 6 runs (104 atoms): 1,725 to 2,470 s each on 4 vCPUs (AMD EPYC).", "r²SCAN relaxation of the glass in the DFT code, 6 runs (104 atoms): 177 to 760 s each on 16 vCPUs (Intel Xeon).", "levels of the glass in the DFT code, once with HSE06 and twice with dielectric-dependent PBE0, 6 runs (104 atoms): 423 to 612 s each on 16 vCPUs (Intel Xeon).", "melt and quench of the insulator on the channel with PET-MAD, 10 runs (285 atoms): 744 to 4,733 s each on 16 vCPUs (AMD EPYC, Intel Xeon).", "r²SCAN relaxation of the stack in the DFT code, 10 runs (375 atoms): 665 to 1,162 s each on 16 vCPUs (Intel Xeon)."]}